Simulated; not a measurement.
{"formula": "La3CoGa2", "space_group": "C2/c", "property": "plasma frequency and Fermi velocity", "method": {"name": "r²SCAN", "program": "The DFT code and BoltzTraP2 26.3.1", "known_error": "In our tests on 28 metals, its plasma frequencies missed the measured ones by 13% in the median and were mostly too high, most of all in the magnets Fe and FeSn, at 1.7 and 2.6 times the measured."}, "notes": ["BoltzTraP2 interpolated the bands from 1507 irreducible k-points. The sums over the Fermi surface are at 300 K, without spin–orbit coupling. The plasma frequency is Drude's, unscreened. All electrons are taken to have one mean free path λ, which isn't calculated. Correlations that make electrons heavier are left out.", "The remaining notes are on the crystal's structure and ground state.", "r²SCAN puts the magnetic metals Cr, Fe and Co too low in energy beside many of their compounds, so one that has been made can seem unstable, most of all where that element is among its competing phases."], "caution": "The crystal's structure or ground state is in some doubt; see the notes after the results.", "values": {"plasma_frequency_eV": 2.46, "rms_fermi_velocity_1e5_m_per_s": 2.76, "resistivity_times_mean_free_path_1e-16_ohm_m2": 24.1, "lowest_plasma_frequency_eV": 2.39, "highest_plasma_frequency_eV": 2.59, "resistivity_times_mean_free_path_along_best_axis_1e-16_ohm_m2": 21.5, "resistivity_times_mean_free_path_along_worst_axis_1e-16_ohm_m2": 25.9}, "structure": {"cell": {"a": 10.157, "b": 9.672, "c": 6.507, "beta": 104.55}, "sites": [["La", "4e", 0, 0.065, 0.25], ["La", "8f", 0.1538, 0.3785, 1.0641], ["Co", "4e", 0, 0.8324, 0.25], ["Ga", "8f", 0.1552, 0.2941, 0.579]], "relaxed_in": "r²SCAN", "starting_structure": "a calculated one from the Alexandria database"}, "ground_state": {"method": "r²SCAN", "program": "dft", "energy_above_hull_meV_per_atom": 53, "magnetic_order": "none"}, "notes_on_the_results": {"notes": ["The plasma frequency is 2.59 eV at 7° from c and 2.39 across that direction, with a root mean square of 2.46. On their own k-mesh, these sums have 0.78 states per eV and atom at the Fermi level.", "The resistivity times λ is 21.5 × 10⁻¹⁶ Ω m² at 3° from c, 25.3 along b and 25.9 at 3° from the normal to the bc plane, with a harmonic mean of 24.1.", "The remaining notes are on the crystal's structure and ground state.", "The crystal's relaxation moved far from the starting structure."]}, "run_times": {"this_property": ["r²SCAN single point with band energies, 6 runs (12 atoms, 144 k-points): from 58 s (bands at 84 k-points) to 8.9 min (bands at 512 k-points) on 4 vCPUs (Intel Xeon), summing to 25 min.", "r²SCAN single point with band energies (12 atoms, 144 k-points, bands at 1,507 k-points): 3.4 min on 16 vCPUs (Intel Xeon).", "BoltzTraP2, band interpolation and Boltzmann transport, 4 runs (12 atoms): from 3 s (8 bands, 222 irreducible k-points) to 9 s (8 bands, 1,507 irreducible k-points) on 4 vCPUs, summing to 21 s.", "Together these used 2.6 vCPU-hours."]}}